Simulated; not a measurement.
{"formula": "K3CaPu2O9", "space_group": "Cm", "property": "orbital make-up of the electronic states", "method": {"name": "r²SCAN+U (U = 1 eV on Pu), with Löwdin's projections of the states", "program": "dft", "known_error": "We haven't tested it with a U on an f shell, and without a U another choice of orbitals often changes a share by 10 to 60% of itself, and typically moves a centre by 0.1 eV, or by 0.3 for an early metal's d and 0.7 for a metal's p."}, "notes": ["The DFT code projects the states on free atoms' orbitals, made orthogonal by Löwdin's method, and our own script averages over energy, so counts and shares are approximate.", "A shell's centre is the mean energy of the middle 80% of its filled states, over all its element's atoms, and its marks are the means around their 10% and 90% points. Its count includes its share of the bonds, so a formally empty shell has one too.", "What a shell has below the lowest energy that is counted, as in the 2s bands of N, O and F, is left out, so its count can be short.", "Energies are from the valence-band top, and states are counted down to −12 eV, or −17 for K 3p. A shell may have gaps between its marks, so its centre is a mean and needn't be a level. Weight in a distant band can pull a mark far out, and the centre too.", "The U lowers the filled states of the shell that it acts on and raises the empty ones, so these figures depend on its size.", "In reality the 5f states of Pu are much changed by spin–orbit coupling and by correlation, which are left out, so their figures are only a rough guide.", "The shares of the highest filled and the lowest empty state are means over any states that are degenerate with them. Those within 0.3 eV can differ, since a flatter band nearby can outweigh that state.", "The rest of the states lies in shells that aren't named, such as most elements' outer s, or in no orbital, as between the atoms. Most metals' empty p shells aren't projected on, so their neighbours' counts and shares take in part of that weight.", "The empty d shell of Ca is projected on for the shares, and not for the counts.", "The d shells of Ca and Pu are wide enough to take in part of the neighbours' states, so their weight in the filled states can be too high.", "The remaining notes are on the crystal's structure and ground state.", "With spin–orbit coupling a gap in r²SCAN+U is usually too narrow, so it needn't be nearer the real one than the gap without.", "r²SCAN+U can choose the wrong magnetic order, or give one to a crystal that really has none.", "With a U, an order of the f orbitals can distort a crystal far more than it really does."], "caution": "The crystal's structure or ground state is in some doubt; see the notes after the results.", "values": {"filled_shells": {"K 3p": {"electrons_per_atom": 6.0, "centre_eV": -12.34, "lower_mark_eV": -12.4, "upper_mark_eV": -12.3}, "Pu 6d": {"electrons_per_atom": 1.6, "centre_eV": -3.69, "lower_mark_eV": -4.4, "upper_mark_eV": -2.6}, "Pu 5f": {"electrons_per_atom": 4.7, "centre_eV": -2.46, "lower_mark_eV": -3.6, "upper_mark_eV": -1.0}, "O 2p": {"electrons_per_atom": 4.6, "centre_eV": -2.56, "lower_mark_eV": -4.2, "upper_mark_eV": -1.1}}, "shares_within_0.3_eV_of_the_valence_band_top_percent": {"Pu 5f": 49, "O 2p": 46, "Pu 6d": 2, "Ca 3d": 1, "the rest": 3}, "shares_within_0.3_eV_of_the_conduction_band_bottom_percent": {"Pu 5f": 78, "O 2p": 17, "Pu 6d": 2, "Ca 3d": 1, "the rest": 3}, "shares_of_the_highest_filled_state_percent": {"O 2p": 51, "Pu 5f": 45, "Pu 6d": 1, "the rest": 3}, "shares_of_the_lowest_empty_state_percent": {"Pu 5f": 84, "O 2p": 10, "Pu 6d": 3, "Ca 3d": 1, "the rest": 2}, "other_spins_edge_below_the_valence_band_top_eV": 0.78, "other_spins_edge_above_the_conduction_band_bottom_eV": 0.15, "top_and_bottom_have_opposite_spins": false}, "structure": {"cell": {"a": 10.458, "b": 5.997, "c": 7.39, "beta": 90.16}, "sites": [["K", "2a", 0, 0, 0], ["K", "2a", 0.3318, 0, 0.3155], ["K", "2a", 0.6643, 0, 0.6617], ["Ca", "2a", 0.6653, 0, 0.1574], ["Pu", "2a", 0.3329, 0, 0.825], ["Pu", "2a", 0.998, 0, 0.4947], ["O", "2a", 0.1503, 0, 0.6594], ["O", "2a", 0.492, 0, 0.97], ["O", "2a", 0.8499, 0, 0.3387], ["O", "4b", 0.0778, 0.2314, 0.3466], ["O", "4b", 0.2559, 0.2307, 0.9781], ["O", "4b", 0.4113, 0.2518, 0.6514]], "relaxed_in": "r²SCAN+U (U = 1 eV on Pu)", "starting_structure": "a calculated one from the Alexandria database"}, "ground_state": {"method": "r²SCAN+U", "program": "dft", "energy_above_hull_meV_per_atom": 41, "magnetic_order": "ferrimagnetic"}, "notes_on_the_results": {"notes": ["The highest energy at which K 3p holds most of the states is −12.19 eV, and the next band begins 7.35 eV above that.", "The remaining notes are on the crystal's structure and ground state.", "The crystal's relaxation began in space group P-3m1 with 15 atoms in the primitive cell, and didn't keep that symmetry.", "The ground state's moments on plutonium are the spins alone, without the orbital moments that spin–orbit coupling brings. The real moments on plutonium, and their order, may be quite different, or they may vanish.", "The electrons with a U may settle in several states, and this is the lowest that a search found in this cell."]}, "run_times": {"this_property": ["r²SCAN+U single point with density of states, 2 runs (15 atoms, 100 k-points, 968-point k-mesh for the density of states, spin-polarised): 2.5 to 2.6 min each on 16 vCPUs (Intel Xeon).", "Of these, the runs added for the analysis of the shells (methods run: r²SCAN+U) used 42 vCPU-minutes.", "Of these, the runs added for the analysis of the band edges (methods run: r²SCAN+U) used 40 vCPU-minutes.", "A calculation may also rest on runs that weren't added for it."]}}